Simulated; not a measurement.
{"formula": "Hg4NiF10", "space_group": "C2/m", "property": "magnetic ground state among collinear orders", "method": {"name": "r²SCAN+U (U = 2.4 eV on Ni)", "program": "dft", "known_error": "On oxides and halides with a U in our tests, it told rightly whether a magnet has a net moment or is an antiferromagnet in 158 of 184, missed measured ordered moments by 0.3 μB on average, and gave an order to 10 of 11 that really have none. Its competing phases and elements may have used any of our builds. Put on one zero, their energies agreed within 0.13 meV per atom in nine of ten, but about one magnetic run in fifty ended in another state."}, "notes": ["The moments are spins alone, and a site's is that within a sphere whose radius is about 0.4 of its atom's shortest bond.", "The values with spin–orbit coupling rest on a further run, with no atom moved and the spins started along c. All the others leave it out.", "In our tests on five chlorides and bromides, the gap in r²SCAN with a U was up to 1.5 eV too narrow. We have tested no fluoride, whose gap may be several eV too narrow."], "caution": "Some of these results are doubtful; see the notes after them.", "structure": {"cell": {"a": 6.444, "b": 4.1, "c": 15.675, "beta": 100.68}, "sites": [["Hg", "4i", 0.2029, 0, 0.6054], ["Hg", "4i", 0.3889, 0, 0.185], ["Ni", "2a", 0, 0, 0], ["F", "4i", 0.0266, 0, 0.1279], ["F", "4i", 0.1511, 0, 0.4477], ["F", "4i", 0.2529, 0, 0.7617], ["F", "4i", 0.3288, 0, 0.0356], ["F", "4i", 0.4429, 0, 0.3411]], "relaxed_in": "r²SCAN+U (U = 2.4 eV on Ni)", "starting_structure": "a calculated one from the Alexandria database"}, "values": {"magnetic_order": "antiferromagnetic", "kind_of_order_is_decided_in_this_method": true, "net_moment_μB_per_formula_unit": 0.0, "site_moments_μB": {"Ni": [1.75, -1.75]}, "with_spin_orbit": {"sizes_of_spin_moments_μB": {"Ni": 1.75}}, "without_it_on_the_same_k_points": {"sizes_of_spin_moments_μB": {"Ni": 1.75}}, "list_of_orders": [{"order": "the ground state's order (spins opposed in all of the Ni–Ni pairs at 3.82 Å, none at 6.44 Å and none at 15.54 Å)", "energy_meV_per_magnetic_atom": -3.0}, {"order": "spins opposed in all of the Ni–Ni pairs at 3.82 Å, none at 6.44 Å and all at 15.54 Å", "energy_meV_per_magnetic_atom": -3.0}, {"order": "spins opposed in half of the Ni–Ni pairs at 3.82 Å, all at 6.44 Å and half at 15.54 Å", "energy_meV_per_magnetic_atom": -1.4}, {"order": "spins opposed in half of the Ni–Ni pairs at 3.82 Å, none at 6.44 Å and half at 15.54 Å", "energy_meV_per_magnetic_atom": -1.4}, {"order": "parallel spins", "energy_meV_per_magnetic_atom": 0}]}, "ground_state": {"method": "r²SCAN+U", "program": "dft", "energy_above_hull_meV_per_atom": 62}, "notes_on_the_results": {"notes": ["By their coarse meshes of k-points, the list's energies can be several meV off.", "Spins are opposed in all of the Ni–Ni pairs at 3.82 Å and in none at 4.10 Å.", "This is the lowest state found from seven collinear starts. The list's distances and energies, per Ni, are from rougher runs with fewer k-points, on the structure relaxed from parallel spins. With the full k-points, and relaxed only where that promised a gain, this state lies 3.0 meV per Ni below parallel spins. Relaxing this order promised next to no gain, so its structure is the one to which the parallel start relaxed. The list leaves out further states, from 0.0 up."]}}